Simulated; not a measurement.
{"formula": "HgSb4Se7", "space_group": "P-3m1", "property": "relaxed structure and formation energy", "method": {"name": "r²SCAN+rVV10", "program": "dft", "known_error": "On layered crystals in our tests, it missed measured formation enthalpies by 0.08 eV per atom and volumes by 1.9% on average. Its competing phases and elements may have used any of our builds. Put on one zero, their energies agreed within 0.13 meV per atom in nine of ten, but about one magnetic run in fifty ended in another state."}, "notes": ["The values with spin–orbit coupling rest on a further run, with no atom moved. All the others leave it out.", "The hull is built from a list of measured and predicted phases of these elements, in the same method. Most of those were relaxed by a learned potential and then loosely by DFT, which in a few left the potential's cell as it was.", "A label such as Sb1 counts that element's sites, in the structure's order.", "Our list of phases has no other structure of this formula, so none was compared.", "Its two gaps alone don't show whether spin–orbit coupling has inverted the bands."], "caution": "Some of these results are doubtful; see the notes after them.", "structure": {"cell": {"a": 4.057, "c": 22.287}, "sites": [["Hg", "1a", 0, 0, 0], ["Sb", "2d", "1/3", "2/3", 0.1551], ["Sb", "2d", "1/3", "2/3", 0.4163], ["Se", "1b", 0, 0, 0.5], ["Se", "2c", 0, 0, 0.2229], ["Se", "2d", "1/3", "2/3", 0.6525], ["Se", "2d", "1/3", "2/3", 0.9277]], "relaxed_in": "r²SCAN+rVV10", "before_relaxation": {"source": "a calculated one, made by putting other elements into a structure from the Materials Project or the Crystallography Open Database and relaxing it with the learned potential PET-OMat", "space_group": "P-3m1", "cell": {"a": 4.106, "c": 23.132}, "sites": [["Hg", "1a", 0, 0, 0], ["Sb", "2d", "1/3", "2/3", 0.1509], ["Sb", "2d", "1/3", "2/3", 0.4195], ["Se", "1b", 0, 0, 0.5], ["Se", "2c", 0, 0, 0.2168], ["Se", "2d", "1/3", "2/3", 0.6469], ["Se", "2d", "1/3", "2/3", 0.9286]]}}, "values": {"formation_energy_eV_per_atom": -0.254, "energy_above_hull_meV_per_atom": 29, "cohesive_energy_eV_per_atom": 2.82, "band_gap_eV": 0.15, "gap_is_direct": true, "least_direct_gap_eV": 0.15, "density_g_per_cm3": 6.48, "volume_Å3_per_atom": 26.48, "magnetic_order": "none", "formation_energy_with_spin_orbit_eV_per_atom": -0.246, "band_gap_with_spin_orbit_eV": 0.07, "least_direct_gap_with_spin_orbit_eV": 0.07, "dimensions_of_bonding": 2, "is_polar": false, "nearest_neighbours_Å": {"Sb–Se": 2.79, "Hg–Se": 2.84}, "neighbours": {"Hg": "6 Se at 2.84 Å [HgSe₆ octahedron]", "Sb1 and Sb2": "6 Se at 2.79 to 2.99 Å [SbSe₆ octahedron, angles 85 to 93°]", "Se1": "6 Sb at 2.99 Å", "Se2 and Se3": "3 Sb at 2.79 to 2.80 Å", "Se4": "3 Hg at 2.84 Å and 3 Sb at 2.98 Å"}, "lowest_mixture_of_other_formulas": [{"formula": "Sb2Se3", "space_group": "Pnma", "share_of_atoms": 0.833, "formation_energy_eV_per_atom": -0.289, "structure_is_from": "the Materials Project"}, {"formula": "HgSe", "space_group": "P3_221", "share_of_atoms": 0.167, "formation_energy_eV_per_atom": -0.254, "structure_is_from": "the Materials Project"}], "energy_above_that_mixture_meV_per_atom": 29}, "notes_on_the_results": {"notes": ["DFT reaches this structure both by itself and after a learned potential has taken the relaxation's first steps. No distortion of lower symmetry was looked for, except any that an order of spins or orbitals brings, so the crystal may be unstable against one.", "With a gap as narrow as this crystal's, r²SCAN+rVV10 can put the wrong valley lowest, as it does in Ge.", "Through its 6 Se, Hg shares edges with 6 Hg and 6 Sb, and corners with 6 Sb. Through its 6 Se, Sb1 shares edges with 3 Hg and 6 Sb, and corners with 3 Hg. Through its 6 Se, Sb2 shares edges with 9 Sb, and corners with 3 Sb (Sb–Se–Sb 180°).", "The strongest bonds, judged by their lengths, form layers, and the shortest contact between those is Se–Se at 3.63 Å.", "The formation energy is relative to solid Hg, rhombohedral Sb and trigonal Se.", "The HgSe in the mixture lies 24 meV per atom below its usual form, which is in space group F-43m (COD 9000047).", "The relaxed crystal is itself among the listed phases, one from Alexandria.", "No moments survive from a start with parallel spins.", "The band gap is direct, at Γ.", "In r²SCAN+rVV10, a gap as narrow as this crystal's is often half the real one, or less."]}, "run_times": {"relaxation_and_ground_state": ["The learned potential PET-MAD, first guess at the structure, which DFT may not use (12 atoms): 12 s on 4 vCPUs (AMD EPYC).", "r²SCAN+rVV10 single point, 7 runs (12 atoms): from 7 s (36 k-points, light settings) to 36 s (36 k-points, spin-polarised) on 4 vCPUs, summing to 1.8 min.", "r²SCAN+rVV10 relaxation, 3 runs (12 atoms): from 13 s (36 k-points, 6 steps) to 34 s (98 k-points, 7 steps) on 4 vCPUs (Intel Xeon 6975P-C), summing to 74 s.", "r²SCAN+rVV10 single point with band energies, 3 runs (12 atoms, 144 k-points): from 14 s (bands at 3 k-points) to 61 s (bands at 30 k-points) on 4 vCPUs, summing to 1.8 min.", "r²SCAN+rVV10+SOC single point with band energies (12 atoms, 36 k-points, bands at 9 k-points): 27 s on 16 vCPUs (AMD EPYC).", "r²SCAN+rVV10+SOC single point with band energies (12 atoms, 36 k-points, with a search for the band edges over many further k-points): 3 s on one H100 GPU.", "Together these used 27 vCPU-minutes and 3 s of an H100."]}}